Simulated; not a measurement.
{"formula": "AgInO2", "space_group": "R-3m", "property": "lattice thermal conductivity", "of": {"temperature_K": 600}, "method": {"name": "the phonons' Boltzmann equation with three-phonon, four-phonon and isotope scattering, and wave-like tunnelling between branches, on forces from r²SCAN", "program": "The DFT code, phono3py 4.13 and FourPhonon 1.3, with our own scripts for the force constants", "known_error": "In our tests near 300 K, some in PBEsol, crystals that were too anharmonic for this method or had imaginary modes came out at 0.3 to 4 times the measured value."}, "notes": ["Wavevectors q are in the reciprocal axes of the conventional cell.", "The remaining notes are on the crystal's structure and ground state.", "r²SCAN puts Cu's and Ag's filled d levels too high, so such a compound's gap is typically 0.8 to 1.5 eV too narrow, and can close."], "caution": "Some of these results are doubtful; see the notes after them.", "structure": {"cell": {"a": 3.284, "c": 18.951}, "sites": [["Ag", "3a", 0, 0, 0], ["In", "3b", 0, 0, 0.5], ["O", "6c", 0, 0, 0.11]], "relaxed_in": "r²SCAN", "starting_structure": "a measured one from the Crystallography Open Database"}, "values": {"conductivity_W_per_m_K": null}, "ground_state": {"method": "r²SCAN", "program": "dft", "energy_above_hull_meV_per_atom": 0, "magnetic_order": "none"}, "notes_on_the_results": {"notes": ["The conductivity isn't settled, since at 600 K the calculated widths of its phonons are on average 8.4% of their frequencies, and we trust this perturbation theory only up to 8%. Without four-phonon scattering, whose calculated rates are unsure once they are so high, the mean width would be 2.0%. The fitted force constants give no imaginary phonon.", "The solution itself came to 8.58 W/(m K), as a mean over directions. That and the figures below may be far off, and count as no values. In our tests, crystals that were too anharmonic mostly came out at 0.4 to 0.9 times their measured conductivities, but CuI at 4 times. The force constants were fitted to the forces in 108 randomly displaced supercells, with Born charges found by perturbation theory with r²SCAN.", "By direction, the solution came to 7.93 W/(m K) in the plane of a and b, and 9.86 along c.", "The heat capacity is 2.66 MJ/(m³ K). In displacements as large as classical thermal motion's, the cubic forces are 28% of the harmonic ones. The strongest bonds set that figure, which says little of a loosely held atom. Over all the modes, most of which carry little heat, the phonons' widths are on average 8.4% of their frequencies, and would be 2.0% without four-phonon scattering. Four-phonon collisions make 25% of the scattering of those that carry the heat.", "Half of the heat is carried by phonons below 87 cm⁻¹, and nine tenths below 195, in a spectrum that reaches 647 and whose widest gap runs from 270 to 320. Half is carried by free paths of over 22 nm, in modes that hold 2.1% of the heat capacity. Half is carried by phonons that are faster than 2.9 km/s, and half by those that live longer than 6.6 ps. These medians follow whichever modes still carry the heat, so more scattering can raise them.", "By frequency, in steps of 50 cm⁻¹ from zero, the shares of the heat are 38, 21, 22, 10, 3, 0, 1 and 2%, with 3% above 400. By branch, counted from the lowest at each wavevector, the first 6 carry 17, 16, 20, 17, 20 and 4%, and the other 6 together 6%.", "These are the 8 modes with the largest shares of the heat on this mesh of 3,969 wavevectors, each with its number of equivalent wavevectors, its frequency, speed and lifetime, and their joint share: branch 3 at q = (0, 0, 1/3), ×2, 39 cm⁻¹, 6.7 km/s, 56 ps, 2.2%; branch 2 at q = (1/21, 1/21, 1/3), ×12, 33 cm⁻¹, 3.3 km/s, 60 ps, 2.1%; branch 2 at q = (1/21, 0, 1/3), ×6, 25 cm⁻¹, 3.3 km/s, 96 ps, 2.1%; branch 2 at q = (1/21, 0, 0), ×6, 15 cm⁻¹, 2.6 km/s, 140 ps, 2.0%; branch 2 at q = (0, 1/21, 1/3), ×6, 25 cm⁻¹, 3.3 km/s, 79 ps, 1.7%; branch 3 at q = (1/21, 0, 0), ×6, 27 cm⁻¹, 4.4 km/s, 31 ps, 1.3%; branch 1 at q = (1/21, 0, 1/3), ×6, 17 cm⁻¹, 2.4 km/s, 110 ps, 1.2%; branch 1 at q = (1/21, 1/21, 1/3), ×12, 27 cm⁻¹, 2.4 km/s, 63 ps, 1.2%. The modes nearest Γ also stand for the longer waves that the mesh misses, so their shares, and those of the lowest frequencies, depend on the mesh. The four-phonon rates are sampled at random, so the lifetime and share of a mode that is scattered mostly that way can be far off.", "It would be 70% higher without four-phonon scattering, the same with one isotope of each element, and the same by relaxation times, which treat every collision as resisting the flow. The rise without four-phonon scattering is more than those collisions' share suggests, partly since it rests on modes with little other scattering, which are sampled coarsely. Tunnelling between modes gives 2% of it, or 0.19 W/(m K), which is left out of the shares of the heat above. Tunnelling isn't calculated again for any figure in grains, with one isotope or without four-phonon scattering. Our own correction for the longest sound waves, which phono3py's mesh samples poorly, gives 7% of the conductivity. In grains of 100 nm, whose walls scatter every phonon, it is 6.00 W/(m K), or 70% as much.", "At 600 K its phonons are strongly damped. Heat then also shifts their frequencies, which is left out, and can change the value by a third or more.", "A separate calculation of its harmonic spectrum, by frozen waves, found no imaginary mode at its own wavevectors."]}, "run_times": {"this_property": ["Drawing of randomly displaced supercells: 1 s on 4 vCPUs (Intel Xeon).", "r²SCAN single point, 108 runs: from 8 s (20 atoms, 18 k-points) to 54 s (32 atoms, 18 k-points) on 4 vCPUs, summing to 38 min.", "r²SCAN single point, 4 runs (32 atoms): from 10 s (36 k-points) to 24 s (32 k-points) on 16 vCPUs, summing to 60 s.", "r²SCAN DFPT permittivity and Born charges with their ground state (4 atoms, 256 k-points, 256-point k-mesh for the field's response in a reduced basis): 2.1 min on 4 vCPUs (Intel Xeon).", "phono3py and FourPhonon, phonon Boltzmann transport with three-phonon scattering and randomly sampled four-phonon processes, after a fit of force constants to given forces (4 atoms, 3,969 three-phonon q-points): 4.6 min on 16 vCPUs (AMD EPYC).", "Together these used 4.1 vCPU-hours."]}}